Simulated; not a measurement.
{"formula": "Hf3Co2", "space_group": "C2/m", "property": "Bader charges", "method": {"name": "r²SCAN, with Bader's analysis of the density", "program": "our DFT code", "known_error": "In our tests on over 100 crystals, our DFT code's and VASP's mean charges of an element differed by 0.01 e in the median, and by about 0.3 e at most, in perchlorates, where our DFT code's match a calculation with all the electrons."}, "notes": ["Sites are numbered by element in the order of the structure's list, and are given only where an element's atoms differ by 0.05 e or more.", "A Bader charge is not an oxidation state: in a salt it's usually smaller, and in an alloy it also counts how the atoms share the space.", "Our own script averages the atoms' charges, and gives any maximum of the density on a bond between two like atoms of a non-metal or metalloid to those atoms.", "Electrons between the atoms, as in an electride, count as an atom's unless the density has a maximum there.", "The values leave out spin–orbit coupling.", "The remaining notes are on the crystal's structure and ground state.", "r²SCAN puts the magnetic metals Cr, Fe and Co too low in energy beside many of their compounds, so one that has been made can seem unstable, most of all where that element is among its competing phases.", "r²SCAN can give a metal moments that are too large, or that the real one lacks, and can choose the wrong order."], "values": {"mean_charges_e": {"Hf": 1.09, "Co": -1.63}, "charges_of_unlike_sites_e": {"Hf1": 0.81, "Hf2": 1.04, "Hf3": 1.42, "Co1": -1.47, "Co2": -1.79}, "mean_basin_volumes_Å3": {"Hf": 16.5, "Co": 18.3}}, "structure": {"cell": {"a": 12.753, "b": 3.178, "c": 8.848, "beta": 106.07}, "sites": [["Hf", "4i", 0.092, 0, 0.1643], ["Hf", "4i", 0.3503, 0, 0.1208], ["Hf", "4i", 0.3661, 0, 0.502], ["Co", "4i", 0.0309, 0, 0.6569], ["Co", "4i", 0.2498, 0, 0.73]], "relaxed_in": "r²SCAN", "starting_structure": "a calculated one, made by putting other elements into a structure from the Materials Project or the Crystallography Open Database and relaxing it with the learned potential PET-OMat"}, "ground_state": {"method": "r²SCAN", "program": "our DFT code", "energy_above_hull_meV_per_atom": 95, "magnetic_order": "ferrimagnetic"}, "run_times": {"this_property": ["Our DFT code, r²SCAN single point with Bader charges (10 atoms, 640 k-points, spin-polarised): 2.1 min on 16 vCPUs (AMD EPYC)."]}}